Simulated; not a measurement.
{"formula": "RhSn4S8", "space_group": "R-3m", "property": "relaxed structure and formation energy", "method": {"name": "r²SCAN", "program": "dft", "known_error": "On compounds other than oxides and halides in our tests, it missed measured formation enthalpies by 0.06 eV per atom and volumes by 1.6% on average. Its competing phases and elements may have used any of our builds. Put on one zero, their energies agreed within 0.13 meV per atom in nine of ten, but about one magnetic run in fifty ended in another state."}, "notes": ["A learned potential took the relaxation's first steps, and DFT finished it. No distortion of lower symmetry was looked for, except any that an order of spins or orbitals brings, so the crystal may be unstable against one.", "The values with spin–orbit coupling rest on a further run, with no atom moved and the spins started along c. All the others leave it out.", "The hull is built from a list of measured and predicted phases of these elements, in the same method. Most of those were relaxed by a learned potential and then loosely by DFT, which in a few left the potential's cell as it was.", "In our tests the cohesive energies of 22 transition metals missed by 0.4 eV per atom on average, and a compound carries its elements' errors in proportion.", "The states at the Fermi level are averaged over about 0.1 eV.", "A label such as Sn1 counts that element's sites, in the structure's order.", "The formation energy is relative to fcc Rh, grey Sn and orthorhombic S₈.", "Our list of phases has no other structure of this formula, so none was compared."], "caution": "Some of these results are doubtful; see the notes after them.", "structure": {"cell": {"a": 7.471, "c": 17.937}, "sites": [["Rh", "3a", 0, 0, 0], ["Sn", "3b", 0, 0, 0.5], ["Sn", "9d", 0.5, 0, 0.5], ["S", "6c", 0, 0, 0.2488], ["S", "18h", 0.152, 0.848, 0.0805]], "relaxed_in": "r²SCAN", "before_relaxation": {"source": "a calculated one from the Alexandria database", "space_group": "R-3m", "cell": {"a": 7.519, "c": 18.088}, "sites": [["Rh", "3a", 0, 0, 0], ["Sn", "3b", 0, 0, 0.5], ["Sn", "9d", 0.5, 0, 0.5], ["S", "6c", 0, 0, 0.2489], ["S", "18h", 0.1518, 0.8482, 0.0798]]}}, "values": {"formation_energy_eV_per_atom": -0.471, "energy_above_hull_meV_per_atom": 56, "cohesive_energy_eV_per_atom": 3.71, "band_gap_eV": 0.0, "states_at_fermi_level_per_eV_per_atom": 0.25, "unenhanced_sommerfeld_coefficient_mJ_per_K2_per_mol_of_atoms": 0.58, "density_g_per_cm3": 4.79, "volume_Å3_per_atom": 22.23, "magnetic_order": "ferromagnetic", "kind_of_order_is_decided_in_this_method": true, "net_moment_μB_per_formula_unit": 0.64, "formation_energy_with_spin_orbit_eV_per_atom": -0.466, "band_gap_with_spin_orbit_eV": 0.0, "dimensions_of_bonding": 3, "is_polar": false, "nearest_neighbours_Å": {"Rh–S": 2.44, "Sn–S": 2.58}, "neighbours": {"Rh": "6 S at 2.44 Å [RhS₆ octahedron]", "Sn1": "6 S at 2.81 Å [SnS₆ octahedron]", "Sn2": "6 S (4 at 2.58 and 2 at 2.61 Å) [SnS₆ octahedron, angles 83 to 97°]", "S1": "3 Sn at 2.61 Å", "S2": "1 Rh at 2.44 Å and 3 Sn (2 at 2.58 and 1 at 2.81 Å)"}, "shortest_distances_of_other_pairs_Å": {"Rh–Sn": 3.69, "Sn–Sn": 3.74}, "lowest_mixture_of_other_formulas": [{"formula": "SnS2", "space_group": "P-3m1", "share_of_atoms": 0.75, "formation_energy_eV_per_atom": -0.492, "structure_is_from": "the Materials Project"}, {"formula": "Rh2Sn3S3", "space_group": "R-3", "share_of_atoms": 0.154, "formation_energy_eV_per_atom": -0.637, "structure_is_from": "Alexandria"}, {"formula": "Rh2S3", "space_group": "Pbcn", "share_of_atoms": 0.096, "formation_energy_eV_per_atom": -0.626, "structure_is_from": "the Materials Project"}], "energy_above_that_mixture_meV_per_atom": 56}, "notes_on_the_results": {"notes": ["Through its 6 S, Rh shares edges with 6 Sn, and corners with 6 Sn. Through its 6 S, Sn1 shares edges with 6 Sn, and corners with 6 Rh. Through its 6 S, Sn2 shares edges with 2 Rh and 6 Sn.", "DFT often gives a metal weak moments that the real one lacks, so this one's may not be real.", "Its states at the Fermi level have no value with spin–orbit coupling, since the ground state and the further runs with it and without it don't all have the same net moment, which may or may not be the coupling's doing.", "The moments vanish in a run with spin–orbit coupling, so the magnetic order that is given may exist only without it."]}, "run_times": {"relaxation_and_ground_state": ["The learned potential PET-MAD, first guess at the structure, which DFT may not use (13 atoms): 12 s on 4 vCPUs (Intel Xeon).", "r²SCAN single point, 9 runs (13 atoms): from 10 s (3×3×3 k-mesh, spin-polarised) to 20 s (128 k-points, spin-polarised, light settings) on 4 vCPUs (AMD EPYC), summing to 2.2 min.", "r²SCAN single point, 4 runs (spin-polarised): from 8 s to 19 s (both of those: 26 atoms, 64 k-points, light settings) on 16 vCPUs (AMD EPYC), summing to 50 s.", "r²SCAN relaxation, 2 runs (13 atoms, 5×5×5 k-mesh, spin-polarised, 5 steps): 12 s each on 16 vCPUs (AMD EPYC).", "r²SCAN single point with band energies, 3 runs (13 atoms, 7×7×7 k-mesh, spin-polarised): from 16 s (bands at 11 k-points) to 20 s (bands at 101 k-points) on 16 vCPUs (AMD EPYC), summing to 53 s.", "r²SCAN single point with density of states (13 atoms, 4×4×4 k-mesh, 8×8×8 k-mesh for the density of states, spin-polarised): 19 s on 16 vCPUs (AMD EPYC).", "r²SCAN+SOC single point with density of states, 2 runs (13 atoms, 4×4×4 k-mesh, 8×8×8 k-mesh for the density of states): 34 to 35 s each on 16 vCPUs (AMD EPYC).", "r²SCAN+SOC single point with density of states (13 atoms, 4×4×4 k-mesh, 8×8×8 k-mesh for the density of states): 3.2 min on 16 vCPUs (AMD EPYC).", "Together these used 2.0 vCPU-hours."]}}